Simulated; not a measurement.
{"formula": "Cu2InF6", "space_group": "P-1", "property": "magnetic ordering temperature, exchange couplings and magnons", "method": {"name": "r²SCAN+U (U = 3 eV on Cu) fit to collinear orders' energies, with a classical Monte Carlo", "program": "The DFT code and UppASD 6.0.2", "known_error": "Our tests had too few crystals with such spins to give its error."}, "notes": ["These values belong to the calculated collinear order, which may well not be the real one, and another order would have others.", "The couplings are from the energies of collinear orders, with the relaxed crystal held. 18 runs were made, in cells of up to 72 atoms. The k-meshes have 24 to 50 points.", "The Curie–Weiss temperature is much rougher than an ordering temperature, and can have the wrong sign where couplings compete.", "With the same couplings, quantum spins S would have mean-field and Curie–Weiss temperatures (S + 1)/S times as large as these classical ones.", "With a U the couplings and magnons may still be too strong. Classical spins order too low, which can hide that in the temperature.", "An element's sites are numbered as they come in the structure.", "The remaining notes are on the crystal's structure and ground state.", "In our tests on five chlorides and bromides, the gap in r²SCAN with a U was up to 1.5 eV too narrow. We have tested no fluoride, whose gap may be several eV too narrow.", "r²SCAN+U can choose the wrong magnetic order, or give one to a crystal that really has none.", "With a U, an order of the d orbitals can distort a crystal far more than it really does."], "caution": "The crystal's structure or ground state is in some doubt; see the notes after the results.", "values": {"curie_temperature_K": null}, "structure": {"cell": {"a": 5.713, "b": 5.819, "c": 7.983, "alpha": 109.36, "beta": 93.84, "gamma": 108.88}, "sites": [["Cu", "2i", 0.2433, 0.6204, 0.1845], ["Cu", "2i", 0.3911, 0.7028, 0.6744], ["In", "1a", 0, 0, 0], ["In", "1b", 0, 0, 0.5], ["F", "2i", 0.0109, 0.1152, 0.7784], ["F", "2i", 0.0999, 0.6815, 0.8714], ["F", "2i", 0.1824, 0.7365, 0.4809], ["F", "2i", 0.3211, 0.3284, 0.5448], ["F", "2i", 0.356, 0.2898, 0.1378], ["F", "2i", 0.4867, 0.0655, 0.7881]], "relaxed_in": "r²SCAN+U (U = 3 eV on Cu)", "starting_structure": "a calculated one from the Alexandria database"}, "ground_state": {"method": "r²SCAN+U", "program": "dft", "energy_above_hull_meV_per_atom": 89, "magnetic_order": "ferromagnetic", "kind_of_order_is_decided_in_this_method": false}, "notes_on_the_results": {"notes": ["Without a U, this fit gave KCuF₃ five times its measured temperature, so with spins on Cu none of the figures below is given as a value.", "They are fitted to E = −Σ J e·e over pairs of unit vectors, so a positive J favours parallel spins. There are 10 couplings, out to 7.4 Å, which take in those of longer bonds. Of the couplings, 1 is too small to tell from none, and taken as none. The fit has no separate term for one bond within that reach, at 7.38 Å, so its coupling is either missing or taken in by others. The fit misses the energies by 0.02 meV per spin, where those energies span 2.8 meV per spin. The spins are Cu2 1.0 μB, by the orders' net moments.", "The chief couplings in meV, each with the first atom's number of such neighbours: Cu2–Cu2 +0.47 (1 at 3.59 Å), +0.10 (1 at 4.52 Å), −0.04 (1 at 5.00 Å), +1.03 (1 at 5.03 Å), +0.08 (2 at 5.71 Å), +0.72 (2 at 5.82 Å), +0.15 (2 at 6.71 Å), −0.06 (1 at 7.36 Å), −0.02 (1 at 7.42 Å).", "All of one atom's couplings add up to: Cu2 +3.37 meV.", "Cooled in UppASD, the model ends in another collinear order, 0.07 meV per spin below this order. That gain is 3.7% of the cooled state's energy. In that state the Cu2–Cu2 pairs at 5.00 Å that are parallel in this order have a mean cosine of −1.00, and the Cu2–Cu2 pairs at 7.42 Å that are parallel in this order have a mean cosine of −1.00.", "In a classical Monte Carlo (UppASD) the cooled state orders at 7.4 K, against 14 K in mean field. That state isn't the collinear order that was calculated. The Curie–Weiss temperature is +13 K for these classical spins.", "The remaining notes are on the crystal's structure and ground state.", "The crystal's relaxation began in space group C2/m with 9 atoms in the primitive cell, and didn't keep that symmetry.", "The lowest calculated mixture of competing phases rests on the fitted energy of Cu, with which that metal's compounds are usually off by 0.1 eV for each of its atoms, and seldom by over 0.3. Alloys and other metal-rich compounds of Cu are left out in r²SCAN+U, and one of them might lower the mixture.", "The magnetic order is undecided, since the lowest states are too close to rank with confidence.", "The gap depends on the order: in r²SCAN+U and on the same k-points, another state, with opposed spins and no net moment, has a gap that is 0.06 eV wider."]}, "run_times": {"this_property": ["r²SCAN+U single point, 18 runs (spin-polarised): from 47 s (36 atoms, 50 k-points) to 3.1 min (72 atoms, 30 k-points) on 16 vCPUs (Intel Xeon), summing to 31 min.", "UppASD, classical Heisenberg Monte Carlo temperature scan with the model's ground state (4 spins and 24 couplings per cell, supercells of some thousands of spins): 54 s on 16 vCPUs (Intel Xeon).", "Together these used 8.6 vCPU-hours."]}}